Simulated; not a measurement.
{"formula": "CdSbS2Cl", "space_group": "Pnma", "property": "point defect", "of": {"defect": "Sm on Cd's site"}, "method": {"name": "HSE06 supercell at one k-point, with the atoms held where r²SCAN left them after a search in PBEsol, and corrected for its size, with the 4f electrons of Sm held in the core, as many as Sm³⁺ has", "program": "VASP 6.6.1, with our DFT code for the band gap and the permittivities, and pydefect 0.10.1 for the correction", "known_error": "This sort of defect wasn't checked systematically, but donors' levels deeper than 0.1 eV were 0.3 eV from measured ones on average, and anion vacancies' 0.5 eV; any level at which the 4f shell of Sm gains or loses an electron is missing, and so is any charge that needs one."}, "notes": ["Charges from +1 to −1 were calculated, in a supercell of 60 atoms whose images lie 9.7 Å apart. There, at one mean-value k-point, away from Γ, VASP relaxed ten defect structures with PBEsol, and then, with r²SCAN, the best at each charge that the defect held. A relaxation stops, often at its first step in the second functional, once it is predicted to gain under 4 meV more in the first or 8 meV in the second, and that gain is counted. One that runs out of steps may have up to 50 meV left. The size correction (after Kumagai and Oba) uses a static permittivity of 14 to 63 by axis.", "Only the nearest neighbours are listed, so longer bonds may be left out.", "The remaining notes are on the crystal's structure and ground state.", "The gap in r²SCAN is typically 20 to 30% too narrow, by our tests."], "caution": "Some of these results are doubtful; see the notes after them.", "structure": {"cell": {"a": 9.689, "b": 3.923, "c": 12.589}, "sites": [["Cd", "4c", -0.0029, 0.25, 0.2321], ["Sb", "4c", 0.316, 0.25, 0.9654], ["S", "4c", 0.0516, 0.25, 0.6104], ["S", "4c", 0.2392, 0.25, 0.3324], ["Cl", "4c", 0.431, 0.25, 0.6084]], "relaxed_in": "r²SCAN", "starting_structure": "a measured one from the Crystallography Open Database"}, "values": {"host_band_gap_eV": 2.41, "stable_charges": [1, 0], "transition_levels": [{"charges": "+1/0", "above_valence_band_eV": 2.41, "below_conduction_band_eV": 0.0, "kind": "shallow donor"}]}, "ground_state": {"method": "r²SCAN", "program": "our DFT code", "energy_above_hull_meV_per_atom": 0, "magnetic_order": "none"}, "notes_on_the_results": {"notes": ["VASP then ran HSE06 on two of the defect's structures and on the perfect cell, with the atoms held. Those are the states that were stable in r²SCAN or might become so, and the hybrid hasn't tested any other charge. The valence-band top is the perfect cell's highest level, moved by r²SCAN's step from its k-point to the true top, and the gap of 2.4 eV is HSE06's by our DFT code. These values leave out spin–orbit coupling, which narrows the ground state's gap by 0.06 eV.", "As the Fermi level rises through the gap, the defect's charge goes from +1 to 0. (+1/0) is shallow: no deeper state of its electron was found, and a hydrogen-like model with a calculated band mass of 0.42 free-electron masses binds it by under 0.01 eV. No negative state was found to be stable in the gap.", "Counting from the valence-band top, the study from r²SCAN's energies, in the same gap, has (+1/0) shallow, under 0.01 eV from the conduction-band bottom by a hydrogen-like model.", "At a charge of +1, it has 2 Cl at 2.64 Å and 4 S at 2.76 to 2.87 Å, where Cd had 2 Cl at 2.60 Å and 4 S at 2.63 to 2.83 Å.", "In HSE06 some of the charge is in a band at a charge of 0, so that state is left out.", "The 4f electrons of Sm are held in the core, so any band edge, level or trapping that they would bring is left out. At a charge of −1 the extra electrons spread widely from each of the search's usual starting structures that settled in PBEsol, whose conduction band lies too low. So four distorted starting structures were relaxed again at a k-point where that band lies 0.46 eV higher. The lowest structure that kept those electrons localised gave no such state back at the usual k-point, with its atoms held. A DX centre isn't ruled out.", "These further numbers aren't settled. A state at a charge of 0 isn't counted, since some of the charge is in a band. If it is counted, then by HSE06's own states, at +1 and 0, (+1/0) lies 0.08 eV inside the conduction band. The energy of so spread an electron depends on the cell. At its one k-point, the perfect crystal's lowest empty level lies 0.38 eV above the conduction-band bottom, and the electron gains up to 0.09 eV by exchange with itself.", "A shallow level's depth isn't the hybrid's own, since the model takes its mass and permittivity from the study in r²SCAN. HSE06 often makes so wide a gap too narrow, by a few tenths of an eV or, in the widest, by over 2 eV, so levels may lie further from one edge or both than is given, and one just inside the true gap may be missed."]}, "run_times": {"this_property": ["Our DFT code, r²SCAN single point, 2 runs (20 atoms): 15 s (20 k-points) and 27 s (84 k-points) on 4 vCPUs (AMD EPYC).", "Our DFT code, HSE06 single point with band energies (20 atoms, 24 k-points, bands at 3 k-points): 2.1 min on 32 vCPUs (AMD EPYC).", "Our DFT code, r²SCAN single point with band energies (20 atoms, 48 k-points, bands at 4 k-points): 20 s on 4 vCPUs (AMD EPYC).", "Our DFT code, r²SCAN DFPT Γ-point phonons, permittivity and Born charges with their ground state (20 atoms, 40 k-points, further k-points of its own for the field's response): 2.2 min on 16 vCPUs (AMD EPYC).", "pydefect, finite-size charge corrections, 17 runs: 2 to 5 s each on 4 vCPUs (AMD EPYC), summing to 44 s.", "Its runs, timed or not, include those on the perfect crystal, and the semilocal search for the defect's structures."]}}